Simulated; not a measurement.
{"formula": "Sr2Zn2O2TeS", "space_group": "P3m1", "property": "orbital make-up of the electronic states", "method": {"name": "r²SCAN, with Löwdin's projections of the states", "program": "our DFT code", "known_error": "In our tests on 61 crystals, our DFT code and VASP agreed within 0.05 eV on a centre and 1 point on a share nine times in ten, but another choice of orbitals often changes a share by 10 to 60% of itself, and typically moves a centre by 0.1 eV, or by 0.3 for an early metal's d and 0.7 for a metal's p."}, "notes": ["Our DFT code projects the states on free atoms' orbitals, made orthogonal by Löwdin's method, and our own script averages over energy, so counts and shares are approximate.", "A shell's centre is the mean energy of the middle 80% of its filled states, over all its element's atoms, and its marks are the means around their 10% and 90% points. Its count includes its share of the bonds, so a formally empty shell has one too.", "What a shell has below the lowest energy that is counted, as in the 2s bands of N, O and F, is left out, so its count can be short.", "In our tests against measurement (in arXiv:1505.05245 and arXiv:2007.11150), r²SCAN put the d states of Zn and Cd 1.6 to 3.2 eV too high.", "Energies are from the valence-band top, and states are counted down to −12 eV, or −17 for Zn 3d and Te 5s. A shell may have gaps between its marks, so its centre is a mean and needn't be a level. Weight in a distant band can pull a mark far out, and the centre too.", "The shares of the highest filled and the lowest empty state are means over any states that are degenerate with them. Those within 0.3 eV can differ, since a flatter band nearby can outweigh that state.", "The empty d shell of Sr is projected on for the shares, and not for the counts.", "The d shell of Sr is wide enough to take in part of the neighbours' states, so its weight in the filled states can be too high.", "These states are calculated without spin–orbit coupling, which would split Te 5p.", "The remaining notes are on the crystal's structure and ground state.", "The gap of an oxide of Zn, Cd, In or tetravalent Sn in r²SCAN is often half the real one.", "With spin–orbit coupling a gap in r²SCAN is usually too narrow, so it needn't be nearer the real one than the gap without."], "caution": "Some of these results are doubtful; see the notes after them.", "values": {"filled_shells": {"Zn 3d": {"electrons_per_atom": 10.0, "centre_eV": -6.93, "lower_mark_eV": -7.2, "upper_mark_eV": -6.1}, "O 2p": {"electrons_per_atom": 5.4, "centre_eV": -2.78, "lower_mark_eV": -4.8, "upper_mark_eV": -1.9}, "Te 5s": {"electrons_per_atom": 1.9, "centre_eV": -11.23, "lower_mark_eV": -11.8, "upper_mark_eV": -8.2}, "Te 5p": {"electrons_per_atom": 5.2, "centre_eV": -2.5, "lower_mark_eV": -5.2, "upper_mark_eV": -0.8}, "S 3p": {"electrons_per_atom": 5.3, "centre_eV": -3.49, "lower_mark_eV": -6.0, "upper_mark_eV": -2.1}}, "shares_within_0.3_eV_of_the_valence_band_top_percent": {"Te 5p": 88, "Zn 3d": 4, "O 2p": 2, "Sr 4d": 2, "the rest": 3}, "shares_within_0.3_eV_of_the_conduction_band_bottom_percent": {"Sr 4d": 6, "O 2p": 5, "S 3p": 4, "Te 5p": 1, "Te 5s": 1, "the rest": 83}, "shares_of_the_highest_filled_state_percent": {"Te 5p": 90, "Zn 3d": 4, "O 2p": 2, "Sr 4d": 2, "the rest": 2}, "shares_of_the_lowest_empty_state_percent": {"Sr 4d": 5, "O 2p": 4, "S 3p": 1, "Te 5s": 1, "the rest": 88}}, "structure": {"cell": {"a": 4.063, "c": 11.906}, "sites": [["Sr", "1a", 0, 0, 0], ["Sr", "1b", "1/3", "2/3", 0.4688], ["Zn", "1c", "2/3", "1/3", 0.2556], ["Zn", "1c", "2/3", "1/3", 0.7865], ["O", "1c", "2/3", "1/3", 0.4139], ["O", "1c", "2/3", "1/3", 0.9453], ["Te", "1a", 0, 0, 0.6895], ["S", "1b", "1/3", "2/3", 0.1912]], "relaxed_in": "r²SCAN", "starting_structure": "a calculated one from the Open Quantum Materials Database"}, "ground_state": {"method": "r²SCAN", "program": "our DFT code", "energy_above_hull_meV_per_atom": 26, "magnetic_order": "none"}, "notes_on_the_results": {"notes": ["The rest of the states lies in shells that aren't named, such as most elements' outer s, or in no orbital, as between the atoms. At the conduction-band bottom it is so large that the named shells are a poor description. Most metals' empty p shells aren't projected on, so their neighbours' counts and shares take in part of that weight."]}, "run_times": {"this_property": ["Our DFT code, r²SCAN single point with density of states, 2 runs (8 atoms, 147 k-points, 1,280-point k-mesh for the density of states): 14 to 15 s each on 16 vCPUs (AMD EPYC).", "Of these, the runs added for the analysis of the shells (methods run: r²SCAN) used 3.7 vCPU-minutes.", "Of these, the runs added for the analysis of the band edges (methods run: r²SCAN) used 4.0 vCPU-minutes.", "A calculation may also rest on runs that weren't added for it."]}}